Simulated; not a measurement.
{"formula": "In2Si2O7", "space_group": "Fd-3m", "property": "lattice thermal conductivity", "of": {"temperature_K": 600}, "method": {"name": "the phonons' Boltzmann equation with three-phonon, four-phonon and isotope scattering, and wave-like tunnelling between branches, on forces from r²SCAN", "program": "The DFT code, phono3py 4.13 and FourPhonon 1.3, with our own scripts for the force constants", "known_error": "In our test of r²SCAN near 300 K on 7 crystals with such strongly damped phonons, it was typically a factor of 1.4 from the measured value, and mostly too low."}, "notes": ["The conductivity is a mean over directions, for the perfect lattice as it is at 0 K, whether or not that survives to this temperature.", "The force constants were fitted to the forces in 32 randomly displaced supercells, with Born charges found by perturbation theory with r²SCAN.", "The strongest bonds set the cubic forces' share, which says little of a loosely held atom.", "The carriers' medians are weighted by the heat that each mode carries, and that of the free path needn't be the product of the other two. These medians follow whichever modes still carry the heat, so more scattering can raise them.", "Branches are counted from the lowest at each wavevector.", "The phonons' mesh has 343 wavevectors, and a listed mode's share of the heat is that of all its equivalent wavevectors together. The modes nearest Γ also stand for the longer waves that the mesh misses, so their shares, and those of the lowest frequencies, depend on the mesh. The four-phonon rates are sampled at random, so the lifetime and share of a mode that is scattered mostly that way can be far off.", "Tunnelling between branches is in the conductivity, and is left out of the shares of the heat and of the medians.", "The grains' walls are taken to scatter every phonon.", "Wavevectors q are in the reciprocal axes of the conventional cell.", "The remaining notes are on the crystal's structure and ground state.", "A real form can lie above another if it is made at high pressure or temperature. DFT can also misrank two forms, as r²SCAN puts rutile above anatase, and hcp Co above bcc.", "The gap in r²SCAN is typically 20 to 30% too narrow, by our tests."], "caution": "Some of these results are doubtful; see the notes after them.", "structure": {"origin_choice": 2, "cell": {"a": 9.432}, "sites": [["In", "16c", 0, 0, 0], ["Si", "16d", 0.5, 0.5, 0.5], ["O", "8a", 0.125, 0.125, 0.125], ["O", "48f", 0.4289, 0.125, 0.125]], "relaxed_in": "r²SCAN", "starting_structure": "a measured one from the Crystallography Open Database"}, "values": {"conductivity_W_per_m_K": 2.6, "isotopically_pure_conductivity_W_per_m_K": 2.7, "conductivity_in_100_nm_grains_W_per_m_K": 2.5, "frequency_below_which_heat_is_carried_in_100_nm_grains_cm-1": {"50%": 241, "90%": 614}, "percent_of_heat_by_the_lowest_three_branches_in_100_nm_grains": 20, "lattice_thermal_diffusivity_mm2_per_s": 0.68, "isochoric_heat_capacity_MJ_per_m3_K": 3.87, "heat_carriers": {"median_free_path_nm": 0.86, "median_speed_km_per_s": 2.9, "median_lifetime_ps": 0.37, "percent_of_heat_capacity_that_carries_half_the_heat": 6.1}, "frequency_below_which_heat_is_carried_cm-1": {"50%": 205, "90%": 600}, "percent_of_heat_by_frequency_cm-1": {"0 to 100": 38, "100 to 200": 12, "200 to 300": 10, "300 to 400": 8, "400 to 500": 11, "500 to 600": 11, "600 to 700": 5, "over 700": 5}, "percent_of_heat_by_branch": {"1": 11, "2": 11, "3": 2, "4": 4, "5": 2, "6": 12, "7 to 66": 58}, "modes_that_carry_the_most_heat": [{"branch": 2, "at": "q = (1/7, 1/7, 1/7)", "equivalent_wavevectors": 8, "frequency_cm-1": 39, "speed_km_per_s": 4.1, "lifetime_ps": 7.5, "percent_of_heat": 8.2}, {"branch": 1, "at": "q = (1/7, 1/7, 1/7)", "equivalent_wavevectors": 8, "frequency_cm-1": 39, "speed_km_per_s": 4.1, "lifetime_ps": 7.5, "percent_of_heat": 8.2}, {"branch": 6, "at": "q = (2/7, 0, 0)", "equivalent_wavevectors": 6, "frequency_cm-1": 83, "speed_km_per_s": 7.4, "lifetime_ps": 2.2, "percent_of_heat": 5.4}, {"branch": 6, "at": "q = (1/7, 1/7, 1/7)", "equivalent_wavevectors": 8, "frequency_cm-1": 67, "speed_km_per_s": 7.2, "lifetime_ps": 1.0, "percent_of_heat": 3.4}, {"branch": 6, "at": "q = (2/7, 2/7, 0)", "equivalent_wavevectors": 12, "frequency_cm-1": 106, "speed_km_per_s": 6.1, "lifetime_ps": 0.93, "percent_of_heat": 2.6}, {"branch": 4, "at": "q = (2/7, 2/7, 0)", "equivalent_wavevectors": 12, "frequency_cm-1": 63, "speed_km_per_s": 3.4, "lifetime_ps": 2.2, "percent_of_heat": 1.9}, {"branch": 2, "at": "q = (2/7, 0, 0)", "equivalent_wavevectors": 6, "frequency_cm-1": 37, "speed_km_per_s": 3.3, "lifetime_ps": 2.4, "percent_of_heat": 1.2}, {"branch": 1, "at": "q = (2/7, 0, 0)", "equivalent_wavevectors": 6, "frequency_cm-1": 37, "speed_km_per_s": 3.3, "lifetime_ps": 2.4, "percent_of_heat": 1.2}], "heat_capacity_weighted_anharmonic_linewidth_percent_of_frequency": 7.8, "cubic_forces_at_classical_thermal_displacements_percent_of_harmonic": 14, "four_phonon_percent_of_heat_carrying_phonons_scattering": 23, "tunnelling_percent_of_conductivity": 51}, "ground_state": {"method": "r²SCAN", "program": "dft", "energy_above_hull_meV_per_atom": 113, "magnetic_order": "none"}, "notes_on_the_results": {"notes": ["The conductivity would be 22% higher without four-phonon scattering, and unchanged in the relaxation-time approximation.", "Our own correction for the longest sound waves, which phono3py's mesh samples poorly, gives 6% of the conductivity.", "Tunnelling isn't calculated again for the mean values without four-phonon scattering, with one isotope of each element and in grains, but is held at 1.4 W/(m K).", "By the fitted force constants, the lowest optical mode at Γ is 51 cm⁻¹, with 100% of its kinetic energy on In; and the lowest mode of the waves that double the cell, at L, is 52 cm⁻¹, moving the atoms mostly across the wavevector, with 100% of its kinetic energy on In.", "At 600 K its phonons are strongly damped. Heat then also shifts their frequencies, which is left out, and can change the value by a third or more.", "A separate calculation of its harmonic spectrum, by frozen waves, found no imaginary mode at its own wavevectors.", "The remaining notes are on the crystal's structure and ground state.", "The crystal lies 113 meV per atom above another structure of this formula, a measured one (COD 8101227) in space group C2/m."]}, "run_times": {"this_property": ["Drawing of randomly displaced supercells: 2 s on 4 vCPUs (AMD EPYC).", "r²SCAN single point, 36 runs: from 8 s (110 atoms, 4 k-points) to 28 s (110 atoms, 12 k-points) on 16 vCPUs (AMD EPYC), summing to 8.7 min.", "r²SCAN DFPT permittivity and Born charges with their ground state (22 atoms, 4×4×4 k-mesh, further k-points of its own for the field's response): 15 s on 16 vCPUs (AMD EPYC).", "phono3py and FourPhonon, phonon Boltzmann transport with three-phonon scattering and randomly sampled four-phonon processes, after a fit of force constants to given forces (22 atoms, 343 three-phonon q-points): 1.7 min on 16 vCPUs (AMD EPYC).", "Together these used 2.9 vCPU-hours."]}}